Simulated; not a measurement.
{"formula": "CaGa2O(BO3)2", "space_group": "R32", "property": "large polarons", "method": {"name": "r²SCAN, by Fröhlich's model and Feynman's solution of it, from the band masses, the Born charges and the vibrations at Γ", "program": "dft", "known_error": "In our tests on six simple semiconductors and halides, the electrons' coupling lay within 20% of the value that follows from measurements in five (listed by Devreese, arXiv:cond-mat/0004497) and was half of it in CuCl (whose measured phonon we took from memory), and holes, edges of d or f bands and compounds of Pb, Bi or Po weren't tested."}, "notes": ["Masses are in electron masses, at the polar phonons' energy from each band edge, and α is the Fröhlich coupling. The model leaves out short-range forces, which can trap a carrier whatever its α.", "Here k is in the reciprocal vectors of the cell that is given.", "The remaining notes are on the crystal's structure and ground state.", "The gap in r²SCAN is typically 20 to 30% too narrow, by our tests."], "caution": "Some of these results are doubtful; see the notes after them.", "structure": {"cell": {"a": 4.85, "c": 24.282}, "sites": [["Ca", "3a", 0, 0, 0], ["Ga", "6c", 0, 0, 0.4282], ["B", "6c", 0, 0, 0.2688], ["O", "3b", 0, 0, 0.5], ["O", "18f", 0.0198, 0.2923, 0.2708]], "relaxed_in": "r²SCAN", "starting_structure": "a calculated one, made by putting other elements into a structure from the Materials Project or the Crystallography Open Database and relaxing it with the learned potential PET-OMat"}, "values": {"electron_frohlich_coupling": null, "electron_polaron_binding_meV": null, "electron_polaron_mass_m_e": null, "hole_frohlich_coupling": null, "hole_polaron_binding_meV": null, "hole_polaron_mass_m_e": null, "mean_longitudinal_polar_phonon_meV": null}, "ground_state": {"method": "r²SCAN", "program": "dft", "energy_above_hull_meV_per_atom": 47, "magnetic_order": "none"}, "notes_on_the_results": {"notes": ["A vibration at Γ is imaginary, at 57i cm⁻¹, so the crystal would distort. That vibration's kinetic energy is 89% O.", "ε∞ is 2.58. What follows is for the undistorted crystal, and leaves out any vibration that stays imaginary with the long wave's own field. By the others, 1/ε∞ − 1/ε₀, as a mean over directions, is 0.224. The longitudinal polar modes that screen most lie between 30 and 170 meV. One mean stands for them only roughly. Of all this, only ε∞ counts as a value.", "Electrons, at Γ: the conductivity mass is 0.56, and α uses ⟨√m⟩² = 0.56. Summed over the polar modes, α is 2.69, and with a mean phonon of 61 meV the length √(ħ/2mω) is 10.6 Å. The polaron is bound by 169 meV, and its mass is 0.97. None of these numbers for the electrons counts as a value, since the crystal would distort.", "Holes, at the zone-boundary point k = (0.5, 0, 0.5): the conductivity mass is 11, and α uses ⟨√m⟩² = 13. Summed over the polar modes, α is 12.86, and with a mean phonon of 61 meV the length √(ħ/2mω) is 2.2 Å. The polaron is bound by 1240 meV, and its mass is 8900. With the band's anisotropy, the coupling is taken to add to the polaron's mass as α = 15.06 would in a round band. By direction and band, the masses run from about 5.9 to 32 or more, so one mass stands for them only roughly. The polaron's binding and mass are unsure, since so strongly coupled a carrier may well trap itself and hop, which a large polaron's model doesn't describe. None of these numbers for the holes counts as a value, since the crystal would distort."]}, "run_times": {"this_property": ["r²SCAN DFPT Γ-point phonons, permittivity and Born charges with their ground state (12 atoms, 64 k-points, further k-points of its own for the field's response): 30 s on 16 vCPUs (Intel Xeon).", "r²SCAN single point with band energies, 2 runs (12 atoms, 64 k-points): 24 s (bands at 56 k-points) and 35 s (bands at 98 k-points) on 4 vCPUs (Intel Xeon).", "Together these used 12 vCPU-minutes."]}}